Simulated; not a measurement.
{"formula": "CrPuO6", "space_group": "C2", "property": "one free layer's structure and bands, and the energy to peel it off the crystal", "method": {"name": "r²SCAN+rVV10, with HSE06 for the gap that is marked so", "program": "dft", "known_error": "Layers with moments or a Hubbard U are all but untested against measurement, and in our tests of r²SCAN+rVV10 on others its exfoliation energies lay within the wide scatter of measurements for three crystals and 35% under the one measurement for a fourth, the gaps of 11 monolayers were on average a fifth narrower than tunnelling spectra give on a substrate (which itself narrows them), and the ionisation energies of three dichalcogenides were within 0.15 eV of the usual values on a substrate, so that with the narrow gaps their affinities came out 0.4 to 0.6 eV too large, while wide-gap BN's ionisation energy was 1.5 eV too small. Those tests were all without HSE06."}, "notes": ["Here k is in the reciprocal vectors of the layer's cell.", "The f electrons may fill other orbitals in each run in HSE06 or with spin–orbit coupling, which isn't checked, so those gaps are less sure.", "The layer's other figures leave out spin–orbit coupling.", "The free layer keeps the order of spins that it has within the crystal, and no other was tried.", "The shortest contact between the crystal's layers is O–O.", "The layer was relaxed with about 14 Å of vacuum between its images, keeping its symmetry, and wasn't tested for distortions or unstable vibrations. Its cell is converged to about 0.3% by its stress, with any steps made between relaxations in fixed cells.", "The space group and the ground state are the bulk crystal's, as are the sizes of the errors in the later notes, though their warnings about the method hold for the layer too.", "The remaining notes are on the crystal's structure and ground state.", "A partly filled 5f shell has several states in r²SCAN, and a calculation can end in one that is up to 0.1 eV per atom above the lowest, with another gap and another ranking of the magnetic orders.", "r²SCAN puts the filled 5f levels of plutonium too high and the empty ones too low, so the real gap may be much wider than r²SCAN's, as it was by 1.5 to 2 eV in our tests of three dioxides.", "r²SCAN+rVV10 can choose the wrong magnetic order, or give one to a crystal that really has none."], "caution": "Some of these results are doubtful; see the notes after them.", "values": {"exfoliation_energy_meV_per_Å2": 18.8, "exfoliation_energy_meV_per_atom": 61, "layer_band_gap_eV": 1.53, "layer_gap_is_direct": null, "layer_least_direct_gap_within_one_spin_eV": 1.57, "layer_least_direct_gap_at": "a point near k = (0, 0.23)", "layer_band_gap_hse06_eV": 3.33, "layer_band_gap_with_spin_orbit_eV": 1.47, "layer_ionisation_energy_eV": 8.14, "layer_electron_affinity_eV": 6.61, "layer_magnetic_order": "ferromagnetic", "layer_net_moment_μB_per_formula_unit": 2.0, "layer_thickness_between_outermost_nuclei_Å": 2.55, "layer_strain_when_freed_percent": {"least": -0.9, "greatest": 1.1}, "layer_spacing_in_the_crystal_Å": 4.22, "shortest_contact_between_layers_Å": 2.79}, "structure": {"free_layer": {"layer_group_in_its_standard_setting": "c211", "cell": {"a": 4.471, "b": 6.211, "gamma": 111.09}, "columns": ["element", "x", "y", "height_Å", "moment_within_its_sphere_μB"], "atoms": [["Cr", 0.0029, 0.0059, 0.0, 0.02], ["Pu", 0.267, 0.5341, 0.0, 1.61], ["O", 0.0023, 0.5308, -1.275, -0.1], ["O", 0.2744, 0.1875, -0.955, 0.0], ["O", 0.6846, 0.843, -0.845, -0.01], ["O", 0.1584, 0.843, 0.845, -0.01], ["O", 0.9131, 0.1875, 0.955, 0.0], ["O", 0.5284, 0.5308, 1.275, -0.1]], "relaxed_in": "r²SCAN+rVV10"}, "bulk_crystal": {"cell": {"a": 4.42, "b": 11.696, "c": 4.233, "beta": 95.34}, "sites": [["Cr", "2a", 0, 0, 0], ["Pu", "2a", 0, 0.7381, 0], ["O", "4c", 0.1981, 0.9094, 0.2296], ["O", "4c", 0.2265, 0.0805, 0.805], ["O", "4c", 0.2595, 0.7402, 0.714]], "relaxed_in": "r²SCAN+rVV10", "starting_structure": "a calculated one from the Alexandria database"}}, "ground_state": {"method": "r²SCAN+rVV10", "program": "dft", "energy_above_hull_meV_per_atom": 42, "magnetic_order": "ferromagnetic", "kind_of_order_is_decided_in_this_method": false}, "notes_on_the_results": {"notes": ["The layer's gap comes out indirect, with its valence top at a point near k = (0.4, −0.2) and its conduction bottom at a point near k = (0, 0.21), but by under 0.1 eV, too little for the method to settle.", "In HSE06, by the DFT code, at the same positions and without spin–orbit coupling, the layer's gap is 3.33 eV. The crystal's gap in HSE06 is 2.99 eV.", "In the DFT code's r²SCAN+rVV10, the layer's gap is 1.47 eV with spin–orbit coupling and 1.53 eV without. The run with the coupling was started with the spins along the layer's normal.", "The layer keeps about the crystal's gap, which suggests that its f electrons fill the same orbitals. If they don't, the exfoliation energy may be far off.", "The remaining notes are on the crystal's structure and ground state.", "The crystal lies 42 meV per atom above another structure of this formula, one from our own calculations in space group P-1.", "The ground state's moments on plutonium are the spins alone, without the orbital moments that spin–orbit coupling brings. The real moments on plutonium, and their order, may be quite different, or they may vanish.", "The magnetic order is undecided, since the lowest states are too close to rank with confidence."]}, "run_times": {"this_property": ["r²SCAN+rVV10 single point, 5 runs (8 atoms, spin-polarised): from 44 s (175 k-points) to 3.2 min (25 k-points, cell with vacuum) on 4 vCPUs, summing to 8.0 min.", "r²SCAN+rVV10 single point, 3 runs (8 atoms, 175 k-points, spin-polarised): 49 to 66 s each on 16 vCPUs (Intel Xeon), summing to 2.8 min.", "r²SCAN+rVV10 relaxation in a fixed cell, 4 runs (8 atoms, 25 k-points, spin-polarised, cell with vacuum): from 84 s (7 steps) to 2.5 min (8 steps) on 16 vCPUs (Intel Xeon), summing to 8.0 min.", "r²SCAN+rVV10 single point with band energies, 5 runs (8 atoms, spin-polarised, cell with vacuum): from 50 s to 61 s (both of those: 25 k-points, bands at 65 k-points) on 16 vCPUs (Intel Xeon), summing to 4.5 min.", "HSE06 single point with band energies, 4 runs (8 atoms, bands at 4 k-points, spin-polarised): from 2.4 min (60 k-points) to 7.0 min (20 k-points, cell with vacuum) on 16 vCPUs (Intel Xeon), summing to 18 min.", "PBEsol+U single point, 6 runs (8 atoms, spin-polarised): from 10 s (24 k-points) to 86 s (12 k-points, cell with vacuum) on 4 vCPUs (Intel Xeon), summing to 3.4 min.", "PBEsol+U search for the lowest filling of the orbitals, 2 runs (8 atoms, spin-polarised, light settings): 69 s (12 k-points, cell with vacuum) and 88 s (24 k-points) on 4 vCPUs.", "r²SCAN+rVV10+SOC single point with band energies (8 atoms, 24 k-points, bands at 20 k-points, cell with vacuum): 1.7 min on 16 vCPUs (Intel Xeon).", "Together these used 10 vCPU-hours."]}}